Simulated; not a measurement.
{"formula": "SnGe2TeSe2", "space_group": "Cmc2_1", "property": "effective masses", "method": {"name": "r²SCAN+rVV10 without spin–orbit coupling or phonons, as the bare bands' conductivity masses, averaged over each edge's carriers at 300 K", "program": "The DFT code and BoltzTraP2 26.3.1", "known_error": "In our tests against HSE06 with spin–orbit coupling, r²SCAN's mean masses were 8% off for the electrons of 12 semiconductors and 13% off for the holes of nine, which were mostly too light."}, "notes": ["The layers lie in the bc plane.", "A carrier's mass is the harmonic mean over directions.", "The distance to the next band is the least at one k-point, among the states within 0.1 eV of the edge.", "Spin–orbit coupling on its heavy atoms can change the masses markedly.", "Coordinates of k are in the reciprocal axes of the conventional cell.", "The remaining notes are on the crystal's structure and ground state.", "Without spin–orbit coupling, a narrow gap in r²SCAN+rVV10 of a compound of Sb, Te, Hg or Tl can be too wide as well as too narrow."], "values": {"electron_mass_mₑ": 0.4, "electron_masses_by_direction_mₑ": {"along a": 0.31, "along b": 0.39, "along c": 0.63}, "electron_mass_within_layers_mₑ": 0.48, "electron_density_of_states_mass_mₑ": 1.9, "effective_density_of_conduction_states_at_300_K_per_cm3": 6.4e+19, "conduction_bottom_at": "near k = (0.48, 0.43, 0.4)", "distance_to_the_next_conduction_band_eV": 0.0, "hole_mass_mₑ": 0.14, "hole_masses_by_direction_mₑ": {"along c": 0.087, "along b": 0.11, "along a": 2.3}, "hole_mass_within_layers_mₑ": 0.096, "hole_density_of_states_mass_mₑ": 0.61, "effective_density_of_valence_states_at_300_K_per_cm3": 1.2e+19, "valence_top_at": "near k = (0, 0.52, 0.47)", "distance_to_the_next_valence_band_eV": 0.0}, "structure": {"cell": {"a": 17.612, "b": 6.149, "c": 6.105}, "sites": [["Sn", "4a", 0, 0.2483, 0], ["Ge", "8b", 0.1678, 0.2053, 0.4546], ["Te", "4a", 0, 0.2531, 0.5088], ["Se", "8b", 0.1683, 0.2027, 0.0321]], "relaxed_in": "r²SCAN+rVV10", "starting_structure": "a calculated one from the Alexandria database"}, "ground_state": {"method": "r²SCAN+rVV10", "program": "dft", "energy_above_hull_meV_per_atom": 86, "magnetic_order": "none"}, "run_times": {"this_property": ["r²SCAN+rVV10 single point with band energies, 6 runs (12 atoms, 75 k-points): from 13 s (bands at 42 k-points) to 40 s (bands at 233 k-points) on 16 vCPUs (AMD EPYC), summing to 3.0 min.", "r²SCAN+rVV10 single point with band energies (12 atoms, 75 k-points, bands at 2 k-points): 18 s on 4 vCPUs (AMD EPYC).", "BoltzTraP2, band interpolation and Boltzmann transport (12 atoms, 8 bands, 745 irreducible k-points): 19 s on 4 vCPUs (AMD EPYC).", "Together these used 51 vCPU-minutes."]}}